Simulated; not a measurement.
{"formula": "Sn6NbOF15", "space_group": "Cc", "property": "relaxed structure and formation energy", "method": {"name": "r²SCAN", "program": "dft", "known_error": "On oxides and halides in our tests, it missed measured formation enthalpies by 0.07 eV per atom and volumes by 1% on average. Its competing phases and elements may have used any of our builds. Put on one zero, their energies agreed within 0.13 meV per atom in nine of ten, but about one magnetic run in fifty ended in another state."}, "notes": ["The values with spin–orbit coupling rest on a further run, with no atom moved. All the others leave it out.", "The hull is built from a list of measured and predicted phases of these elements, in the same method. Most of those were relaxed by a learned potential and then loosely by DFT, which in a few left the potential's cell as it was.", "In our tests the cohesive energies of 22 transition metals missed by 0.4 eV per atom on average, and a compound carries its elements' errors in proportion.", "A label such as Sn1 counts that element's sites, in the structure's order.", "Our list of phases has no other structure of this formula, so none was compared.", "The relaxed crystal is itself among the listed phases, one from the Materials Project.", "In a wide-gap oxide of Ti, V, Nb, Ta, Mo or W, the gap in r²SCAN is typically 0 to 15% below the measured edge of absorption, by our tests."], "caution": "Some of these results are doubtful; see the notes after them.", "values": {"formation_energy_eV_per_atom": -2.599, "energy_above_hull_meV_per_atom": 0, "cohesive_energy_eV_per_atom": 4.43, "band_gap_eV": 3.12, "gap_is_direct": true, "least_direct_gap_eV": 3.12, "density_g_per_cm3": 4.52, "volume_Å3_per_atom": 17.68, "magnetic_order": "none", "formation_energy_with_spin_orbit_eV_per_atom": -2.591, "band_gap_with_spin_orbit_eV": 3.12, "least_direct_gap_with_spin_orbit_eV": 3.12, "dimensions_of_bonding": 3, "is_polar": true, "nearest_neighbours_Å": {"Nb–O": 1.78, "Nb–F": 1.93, "Sn–F": 2.05}, "neighbours": {"Sn1": "4 F at 2.12 to 2.32 Å [SnF₄, all to one side, with angles of 77 to 153°]", "Sn2": "3 F (1 at 2.06, 1 at 2.16 and 1 at 2.17 Å) and 1 O at 2.73 Å [distorted SnF₃ trigonal pyramid]", "Sn3": "4 F (3 at 2.08 to 2.21 and 1 at 2.71 Å) and 1 O at 2.40 Å [1 more F at 2.94 Å]", "Sn4": "5 F (4 at 2.07 to 2.40 and 1 at 2.78 Å) [1 more F at 2.92 Å]", "Sn5": "4 F (1 at 2.05, 2 at 2.16 and 1 at 2.71 Å) [SnF₃ trigonal pyramid; 1 more F at 3.04 Å]", "Sn6": "5 F (4 at 2.13 to 2.32 and 1 at 2.84 Å) [1 more F at 3.10 Å]", "Nb": "1 O at 1.78 Å and 5 F (2 at 1.93, 2 at 1.95 and 1 at 2.11 Å) [NbOF₅ octahedron, uneven bonds, angles 80 to 98°]", "O": "1 Nb at 1.78 Å and 2 Sn at 2.40 and 2.73 Å", "F1": "3 Sn (1 at 2.16, 1 at 2.17 and 1 at 2.84 Å, the nearest two 120° apart)", "F2, F3, F10, F11, F13 and F14": "2 Sn at 2.08 to 2.30 Å (122 to 137° apart)", "F4 and F6": "1 Nb at 1.95 Å and 1 Sn at 2.71 to 2.78 Å (Nb–F–Sn 143 to 152°)", "F5 and F8": "1 Nb at 1.93 Å", "F7": "1 Nb at 2.11 Å and 2 Sn at 2.40 and 2.71 Å", "F9, F12 and F15": "2 Sn (1 at 2.05 to 2.07 and 1 at 2.31 to 2.32 Å) (131 to 142° apart)"}, "shortest_distances_of_other_pairs_Å": {"Sn–Sn": 3.75, "Sn–Nb": 3.94}, "lowest_mixture_of_other_formulas": [{"formula": "SnF2", "space_group": "Pbcn", "share_of_atoms": 0.717, "formation_energy_eV_per_atom": -2.406, "structure_is_from": "our own calculations"}, {"formula": "SnNbF7", "space_group": "P2_1/m", "share_of_atoms": 0.196, "formation_energy_eV_per_atom": -3.052, "structure_is_by_analogy": true}, {"formula": "NbO2F", "space_group": "P3_121", "share_of_atoms": 0.087, "formation_energy_eV_per_atom": -3.098, "structure_is_from": "our own calculations"}], "energy_above_that_mixture_meV_per_atom": -6}, "structure": {"cell": {"a": 18.792, "b": 7.964, "c": 10.87, "beta": 91.12}, "sites": [["Sn", "4a", 0, 0.0779, 0], ["Sn", "4a", 0.0583, 0.4109, 0.3465], ["Sn", "4a", 0.1312, 0.1834, 0.7263], ["Sn", "4a", 0.2818, 0.181, 0.4032], ["Sn", "4a", 0.3546, 0.4112, 0.7801], ["Sn", "4a", 0.4129, 0.0786, 0.128], ["Nb", "4a", 0.202, 0.3297, 0.0523], ["O", "4a", 0.1503, 0.3388, 0.9137], ["F", "4a", 0.0416, 0.3487, 0.7582], ["F", "4a", 0.0556, 0.1317, 0.5728], ["F", "4a", 0.0723, 0.0241, 0.8366], ["F", "4a", 0.1471, 0.5023, 0.1354], ["F", "4a", 0.1473, 0.1631, 0.1375], ["F", "4a", 0.2706, 0.4986, 0.5074], ["F", "4a", 0.2647, 0.3367, 0.2158], ["F", "4a", 0.2676, 0.1581, 0.001], ["F", "4a", 0.3399, 0.0224, 0.2927], ["F", "4a", 0.3573, 0.1324, 0.5543], ["F", "4a", 0.3699, 0.3478, 0.3676], ["F", "4a", 0.4234, 0.4953, 0.1529], ["F", "4a", 0.4452, 0.3796, 0.9035], ["F", "4a", 0.4666, 0.1215, 0.7249], ["F", "4a", 0.4905, 0.004, 0.4768]], "relaxed_in": "r²SCAN", "before_relaxation": {"source": "a calculated one from the Alexandria database", "space_group": "Cc", "cell": {"a": 19.538, "b": 7.972, "c": 11.238, "beta": 91.83}, "sites": [["Sn", "4a", 0, 0.0702, 0], ["Sn", "4a", 0.0517, 0.397, 0.3514], ["Sn", "4a", 0.129, 0.1893, 0.7384], ["Sn", "4a", 0.2883, 0.1854, 0.3985], ["Sn", "4a", 0.3598, 0.4031, 0.776], ["Sn", "4a", 0.4148, 0.0788, 0.1278], ["Nb", "4a", 0.2061, 0.335, 0.0631], ["O", "4a", 0.1502, 0.3261, 0.9336], ["F", "4a", 0.0405, 0.3517, 0.7682], ["F", "4a", 0.0605, 0.1325, 0.5781], ["F", "4a", 0.0724, 0.0176, 0.8406], ["F", "4a", 0.1473, 0.4838, 0.1584], ["F", "4a", 0.1705, 0.1449, 0.1531], ["F", "4a", 0.2582, 0.4628, 0.5169], ["F", "4a", 0.2763, 0.3619, 0.2198], ["F", "4a", 0.2793, 0.1925, 0.0022], ["F", "4a", 0.3486, 0.0263, 0.2922], ["F", "4a", 0.3546, 0.1308, 0.5587], ["F", "4a", 0.3745, 0.3619, 0.3807], ["F", "4a", 0.4253, 0.4897, 0.1528], ["F", "4a", 0.4505, 0.3618, 0.9053], ["F", "4a", 0.4692, 0.1335, 0.7178], ["F", "4a", 0.4865, 0.0045, 0.4754]]}}, "notes_on_the_results": {"notes": ["DFT reaches this structure both by itself and after a learned potential has taken the relaxation's first steps. No distortion of lower symmetry was looked for, except any that an order of spins or orbitals brings, so the crystal may be unstable against one.", "The crystal's relaxation moved far from the starting structure.", "Through its 0 to 1 O and 3 to 5 F, each Sn shares edges with 0 to 2 Sn, and corners with 1 to 4 Sn (Sn–F–Sn 126 to 142°) and 0 to 2 Nb. Through its 1 O and 5 F, Nb shares corners with 6 Sn.", "The formation energy is relative to grey Sn, bcc Nb, O₂ molecules and F₂ molecules.", "The SnF₂ in the mixture lies 4 meV per atom below a measured form, which is in space group C2/c (COD 1523455).", "No moments survive from a start with parallel spins.", "The band gap is direct, at a point near k = (1, 0.41, 0). The conduction bands are as low at the zone-boundary point k = (0.5, 0.5, 0), to within 0.01 eV. Here k is in the reciprocal axes of the conventional cell."]}, "run_times": {"relaxation_and_ground_state": ["The learned potential PET-MAD, first guess at the structure, which DFT may not use (46 atoms): 25 s on 4 vCPUs (AMD EPYC).", "r²SCAN single point, 3 runs (46 atoms): from 35 s (12 k-points, spin-polarised) to 71 s (18 k-points, spin-polarised) on 16 vCPUs (Intel Xeon), summing to 2.7 min.", "r²SCAN single point (46 atoms, 12 k-points): 1.7 min on 4 vCPUs (Intel Xeon).", "r²SCAN relaxation, 2 runs (46 atoms): 43 s (9 k-points, 11 steps) and 44 s (18 k-points, 8 steps) on 16 vCPUs (Intel Xeon).", "r²SCAN single point with band energies, 2 runs (46 atoms, 18 k-points): 62 s (bands at 30 k-points) and 2.0 min (bands at 52 k-points) on 16 vCPUs (Intel Xeon).", "r²SCAN+SOC single point with band energies (46 atoms, 12 k-points, bands at 13 k-points): 60 s on 16 vCPUs (AMD EPYC).", "Together these used 2.3 vCPU-hours."]}}